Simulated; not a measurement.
{"formula": "V3O4F2", "space_group": "P-1", "property": "Bader charges", "method": {"name": "r²SCAN+U (U = 1 eV on V), with Bader's analysis of the density", "program": "our DFT code", "known_error": "In our tests on over 100 crystals, our DFT code's and VASP's mean charges of an element differed by 0.01 e in the median, and by about 0.3 e at most, in perchlorates, where our DFT code's match a calculation with all the electrons."}, "notes": ["Sites are numbered by element in the order of the structure's list, and are given only where an element's atoms differ by 0.05 e or more.", "A Bader charge is not an oxidation state: in a salt it's usually smaller, and in an alloy it also counts how the atoms share the space.", "Our own script averages the atoms' charges, and gives any maximum of the density on a bond between two like atoms of a non-metal or metalloid to those atoms.", "The remaining notes are on the crystal's structure and ground state.", "In our tests on oxides, the gap in r²SCAN with a U missed measured ones by 0.5 eV on average, and was about as often too wide as too narrow.", "r²SCAN+U can choose the wrong magnetic order, or give one to a crystal that really has none."], "values": {"mean_charges_e": {"V": 2.08, "O": -1.18, "F": -0.77}, "charges_of_unlike_sites_e": {"V1": 2.06, "V2": 2.02, "V3": 2.03, "V4": 2.18, "O1": -1.19, "O2": -1.2, "O3": -1.14, "O4": -1.17}, "mean_basin_volumes_Å3": {"V": 7.7, "O": 12.4, "F": 11.6}}, "structure": {"cell": {"a": 5.508, "b": 5.517, "c": 6.975, "alpha": 73.51, "beta": 73.53, "gamma": 75.98}, "sites": [["V", "1a", 0, 0, 0], ["V", "1b", 0, 0, 0.5], ["V", "2i", 0.3295, 0.3288, 0.1703], ["V", "2i", 0.3799, 0.2887, 0.6653], ["O", "2i", 0.1055, 0.104, 0.6996], ["O", "2i", 0.2353, 0.2347, 0.9632], ["O", "2i", 0.3624, 0.9707, 0.3324], ["O", "2i", 0.4313, 0.4378, 0.3716], ["F", "2i", 0.0364, 0.6346, 0.6695], ["F", "2i", 0.3039, 0.6966, 0.0002]], "relaxed_in": "r²SCAN+U (U = 1 eV on V)", "starting_structure": "a calculated one from the Materials Project"}, "ground_state": {"method": "r²SCAN+U", "program": "our DFT code", "energy_above_hull_meV_per_atom": 26, "magnetic_order": "ferromagnetic"}, "notes_on_the_results": {"notes": ["The remaining notes are on the crystal's structure and ground state.", "Another structure of this formula, one from the Materials Project in space group Pmn2_1, lies 25 meV per atom below the crystal."]}, "run_times": {"this_property": ["Our DFT code, r²SCAN+U single point with Bader charges (18 atoms, 288 k-points, spin-polarised): 1.9 min on 16 vCPUs (Intel Xeon)."]}}